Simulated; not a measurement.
{"formula": "C10H14O2", "space_group": "P2_1", "property": "spin–orbit splittings at the band edges", "method": {"name": "r²SCAN with spin–orbit coupling", "program": "dft", "known_error": "In our tests on 11 semiconductors with no atom heavier than tellurium, r²SCAN's split-off energies were typically 5% under the measured ones (in Carrier and Wei, arXiv:cond-mat/0403409), while its gaps are usually too narrow, and its spin splittings have had only one test against measurement (Sakano et al., arXiv:1205.3005)."}, "notes": ["The bands, and so the gap, were made self-consistent with spin–orbit coupling, with no atom moved.", "Coordinates of k are in the reciprocal axes of the conventional cell.", "The remaining notes are on the crystal's structure and ground state.", "In a crystal of molecules, the gap in r²SCAN+rVV10 was typically 35 to 45% narrower than by G₀W₀ in our tests."], "structure": {"cell": {"a": 7.006, "b": 6.296, "c": 9.92, "beta": 92.01}, "sites": [["C", "2a", 0.1879, 0, 0.3668], ["C", "2a", 0.1916, 0.2293, 0.4128], ["C", "2a", 0.1965, 0.7497, 0.1679], ["C", "2a", 0.2026, 0.9795, 0.2149], ["C", "2a", 0.2216, 0.8778, 0.9254], ["C", "2a", 0.2306, 0.7147, 0.0205], ["C", "2a", 0.2544, 0.8399, 0.7898], ["C", "2a", 0.2744, 0.5106, 0.9752], ["C", "2a", 0.2948, 0.6349, 0.7468], ["C", "2a", 0.3053, 0.4696, 0.8405], ["H", "2a", 0.0701, 0.3169, 0.3688], ["H", "2a", 0.0575, 0.6814, 0.1924], ["H", "2a", 0.0562, 0.9239, 0.3979], ["H", "2a", 0.085, 0.0702, 0.1675], ["H", "2a", 0.1879, 0.2397, 0.5223], ["H", "2a", 0.189, 0.0383, 0.9568], ["H", "2a", 0.2484, 0.9686, 0.7168], ["H", "2a", 0.2864, 0.3817, 0.0478], ["H", "2a", 0.3024, 0.6579, 0.2272], ["H", "2a", 0.3219, 0.3082, 0.3813], ["H", "2a", 0.3217, 0.7141, 0.5553], ["H", "2a", 0.3357, 0.0546, 0.1847], ["H", "2a", 0.3421, 0.3113, 0.8068], ["H", "2a", 0.4612, 0.9515, 0.4188], ["O", "2a", 0.3266, 0.5872, 0.6158], ["O", "2a", 0.3388, 0.883, 0.4362]], "relaxed_in": "r²SCAN+rVV10", "starting_structure": "a measured one from the Crystallography Open Database"}, "values": {"r²SCAN_gap_without_the_coupling_eV": 4.08, "r²SCAN_gap_with_the_coupling_eV": 4.08, "valence_top_at": "zone-boundary point k = (0.5, 0, 0)", "conduction_bottom_at": "near k = (0.33, 0.17, 0)", "valence_spin_splitting_meV": 0, "valence_spin_splitting_coefficient_α_eV_Å": "under 0.05", "conduction_spin_splitting_meV": 0}, "ground_state": {"method": "r²SCAN+rVV10", "program": "dft", "energy_above_hull_meV_per_atom": 120, "magnetic_order": "none"}, "notes_on_the_results": {"notes": ["Without the coupling, neither edge is a threefold level that lies clear of the other bands, so no split-off energy is given.", "Spins at the valence edge: the band's two branches lie within 1 meV of each other. Near the zone-boundary point k = (0.5, 0, 0) they have no splitting that is linear in k, or one with a coefficient under 0.05 eV Å.", "Spins at the conduction edge: the band's two branches lie within 1 meV of each other. The edge is a valley away from the k-points at which time reversal makes them meet, so it has no linear coefficient."]}, "run_times": {"this_property": ["r²SCAN single point, 2 runs (52 atoms): 8 s (24 k-points) and 10 s (90 k-points) on 16 vCPUs (AMD EPYC).", "r²SCAN single point with band energies, 2 runs (52 atoms, 24 k-points): 10 s (bands at 20 k-points) and 26 s (bands at 74 k-points) on 16 vCPUs (AMD EPYC).", "r²SCAN+SOC single point with band energies (52 atoms, 24 k-points, with a search for the band edges over many further k-points): 98 s on 16 vCPUs (AMD EPYC).", "Together these used 41 vCPU-minutes."]}}